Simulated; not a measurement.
{"formula": "PdPtAu6", "space_group": "P4/mmm", "property": "Mössbauer parameters", "of": {"nucleus": "197Au"}, "method": {"name": "r²SCAN", "program": "dft", "known_error": "Those of linear gold(I) were 11 to 38% too small, and those of square-planar gold(III) up to 1.9 mm/s off, most of all where the measured one is near zero."}, "notes": ["Spin–orbit coupling is left out, which can move the gradients at and beside Pt and Au. In our tests it moved some heavy elements' by next to nothing, and Bi's in Bi₂Se₃ by over half."], "structure": {"cell": {"a": 4.073, "c": 8.131}, "sites": [["Pd", "1a", 0, 0, 0], ["Pt", "1b", 0, 0, 0.5], ["Au", "1c", 0.5, 0.5, 0], ["Au", "1d", 0.5, 0.5, 0.5], ["Au", "4i", 0, 0.5, 0.2493]], "relaxed_in": "r²SCAN", "starting_structure": "a calculated one from the Alexandria database"}, "values": {"sites": {"Au1": {"isomer_shift_mm_per_s": null, "quadrupole_splitting_mm_per_s": 0.33, "Vzz_1e21_V_per_m2": 3.09, "asymmetry": 0, "Vzz_axis": "along c"}, "Au2": {"isomer_shift_mm_per_s": null, "quadrupole_splitting_mm_per_s": 0.69, "Vzz_1e21_V_per_m2": 6.51, "asymmetry": 0, "Vzz_axis": "along c"}, "Au3": {"isomer_shift_mm_per_s": null, "quadrupole_splitting_mm_per_s": 0.52, "Vzz_1e21_V_per_m2": 4.9, "asymmetry": 0.02, "Vzz_axis": "at right angles to c"}}}, "ground_state": {"method": "r²SCAN", "program": "dft", "energy_above_hull_meV_per_atom": 23, "magnetic_order": "none"}, "notes_on_the_results": {"notes": ["The parameters are for atoms at rest. Velocities are for the γ ray of 77.3 keV. The splitting has the sign of eQVzz, for the ground level's tabulated quadrupole moment Q of +547 mb (Stone, IAEA, INDC(NDS)-0833, 2021). A site's number counts its element's sites in the structure's order.", "At Au1 the isomer shift comes out as −0.40 mm/s.", "At Au2 the isomer shift comes out as −0.73 mm/s.", "At Au3 the isomer shift comes out as −0.58 mm/s.", "By Löwdin's projections in the DFT code, Au1's d orbitals hold 9.76 electrons, and dxy + dx²−y² − (dxz + dyz)/2 − dz² is +0.01, with z along the axis of Vzz; Au2's d orbitals hold 9.74 electrons, and dxy + dx²−y² − (dxz + dyz)/2 − dz² is −0.01, with z along the axis of Vzz; Au3's d orbitals hold 9.75 electrons, and dxy + dx²−y² − (dxz + dyz)/2 − dz² is 0.00, with z along the axis of Vzz. These counts move charge from anions to cations, so they compare only between sites with like neighbours, and to about 0.03 electron. A positive imbalance makes Vzz more positive, but uneven p orbitals, which aren't counted, often outweigh it.", "The isomer shift is against a source in Pt, from the density at the nucleus by a straight line that is fitted to the measured shifts of 12 sites. It misses those by nearly a fifth of their range, so the shift isn't given as a value."]}, "run_times": {"this_property": ["r²SCAN single point with electric field gradients (8 atoms, 2,744 k-points): 97 s on 4 vCPUs (Intel Xeon).", "r²SCAN single point with electric field gradients on a coarser k-mesh as a check (8 atoms, 1,352 k-points): 30 s on 4 vCPUs (Intel Xeon).", "r²SCAN single point (8 atoms, 648 k-points): 22 s on 4 vCPUs (AMD EPYC).", "Together these used 9.9 vCPU-minutes."]}}